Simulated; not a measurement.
{"fragment": "Ru(dmpd)2", "formula": "RuC14H22", "abbreviations": {"dmpd": "2,4-dimethylpentadienyl, C7H11"}, "face": "Ru(10-11)", "about": "Part of a network of reactions for the thermal atomic layer deposition of Ru on itself. The slab was cut from the crystal at rev-vdW-DF2's lattice (a = 2.711, c = 4.276 Å), and is 6.5 Å thick, with its lowest 50% of atoms held. In rev-vdW-DF2 its surface energy is 10% above that of the lowest face that was tried, (0001). In rev-vdW-DF2's tests of this slab with Cl, CO and an adatom, a finer k-mesh than the energies' moved an energy of adsorption by up to 0.02 eV (1.0%), a wider cell (where the site was the same) by 0.008 eV (0.4%), and more held layers by 0.09 eV (4.8%), where the percentages are of those energies' mean size.", "method": "Plane-wave PAW DFT. rev-vdW-DF2 made the structures and vibrations, from starts that learned potentials proposed, and r²SCAN+rVV10, optB88-vdW and RPBE are single points on those structures. optB88-vdW is close kin to rev-vdW-DF2, so their agreement shows little, and RPBE has no dispersion, so it binds large fragments too weakly. A star marks what is adsorbed. Each fragment is alone in its cell on a clean face, where a film that grows is crowded and rough. Energies are electronic, with no zero-point energy unless they say so. The slab is Ru96, with its lowest 48 atoms held, in a cell of 1.59 nm² by 27.5 Å, with a dipole correction. Its k-mesh is 2×2 shifted for structures and 2×2 shifted for energies, which are extrapolated from a Gaussian smearing of 0.2 eV. Each energy had a search for lower electronic states. rev-vdW-DF2's also tested for a magnet, and the other methods have spin only where it found one. Free molecules and solids were relaxed in rev-vdW-DF2 too, in cells and meshes of their own, and each method has one cutoff for them and the slab. Atoms count as bonded within 1.22 times the sum of their covalent radii plus 0.1 Å, and hollows of different stacking aren't told apart. Wavenumbers are with the slab held still, so by the reduced mass the stretch of a bond to one of its atoms is too low, by up to about half where that atom is much the lighter.", "search": "The learned potential PET-MAD relaxed 112 starts, which were made by bringing the free molecule down onto the face, so a form that lies behind a barrier isn't among them. It then tried 96 changes to the lowest. Another learned potential relaxed 144 more starts. DFT relaxed 5 of the proposed structures. Its state came from none of those searches' starts, but from a second search or a saddle's descent. Its metal stayed off the slab. ", "known_errors": ["Against 9 binding energies of H, O and small molecules on Ru, Rh and Ir, derived from measurements, the mean absolute error was 0.33 eV (29% of the mean size) in rev-vdW-DF2, 0.49 (43%) in r²SCAN+rVV10, 0.33 (29%) in optB88-vdW and 0.29 (25%) in RPBE. In rev-vdW-DF2, all of them were too strong. RPBE's error is mostly that of NH₃ and two alkanes, which it binds too weakly or not at all. In rev-vdW-DF2, 7 differences between them of over 0.2 eV (0.61 on average) were 25% off, and 100% had the right sign. So rev-vdW-DF2 missed our pass mark (0.2 eV and 25%, with differences under 50% off and 85% right in sign). Trends between faces are barely tested. No measured case had a halogen, a precursor or a large ligand, or was on Mo or a compound.", "In all 26 whole reactions that were checked against tabulated enthalpies (of metal halides, carbonyls and RuO₄), all four methods put the way from the gaseous precursor to the film too far uphill, by a mean 1.6 to 1.9 eV a molecule (47% to 57% of the mean size). Their spread doesn't show this error, and how it's shared among the steps is unknown.", "A random 75 early fragments were searched again, about three times as hard and from another seed. In rev-vdW-DF2 that found a state over 0.1 eV lower (3% of a mean formation energy) in 6 of them, by at most 0.8 eV. The larger ones among them had had about 50 to 65 starts on PET-MAD, where later ones have 112."], "adsorption_energy_eV": {"reaction": "Ru(dmpd)2(g) → Ru(dmpd)2*", "rev-vdW-DF2": -1.82, "r²SCAN+rVV10": -2.33, "optB88-vdW": -1.81, "RPBE": 0.68, "range": "3.01 eV, 181% of their mean size (0.52 eV without RPBE)", "signs": "differ, but only by RPBE's"}, "formation_energy_eV": {"reaction": "Ru(solid) + 14 CH4(g) → Ru(dmpd)2* + 17 H2(g)", "rev-vdW-DF2": 12.22, "r²SCAN+rVV10": 13.29, "optB88-vdW": 12.14, "RPBE": 16.91, "range": "4.77 eV, 35% of their mean size (1.15 eV without RPBE)", "signs": "agree"}, "desorption": {"about": "Whole, by detailed balance with an ideal gas, assuming that every collision sticks with no barrier, on 15 sites a nm². It may react sooner. The adsorbate's atoms vibrate harmonically on a rigid slab, with imaginary modes and those under 50 cm⁻¹ raised to that, which understates the entropy of what is loosely bound.", "°C": [200, 300, 400], "rev-vdW-DF2_zero_point_change_on_adsorbing_eV": -0.13, "free_energy_of_adsorption_at_10_Pa_eV": {"rev-vdW-DF2": [-0.53, -0.25, 0.03], "r²SCAN+rVV10": [-1.04, -0.76, -0.48], "optB88-vdW": [-0.52, -0.24, 0.04]}, "log10_rate_constant_per_s": {"rev-vdW-DF2": [-2.0, 1.4, 3.8], "r²SCAN+rVV10": [-7.4, -3.0, 0.0], "optB88-vdW": [-1.9, 1.5, 3.9], "range": [5.5, 4.5, 3.9]}, "unbound_at_this_structure_or_too_weakly_bound_for_a_rate_in": ["RPBE"]}, "in_rev-vdW-DF2": {"bonded": "C to 2 Ru (×2); C to 1 Ru (×2)", "bonds_to_the_slab_Å": {"C20–Ru(s)": [2.23, 2.41], "C23–Ru(s)": [2.25], "C30–Ru(s)": [2.25], "C31–Ru(s)": [2.22, 2.41]}, "own_bonds_Å": {"Ru1–C2": 2.14, "Ru1–C5": 2.16, "C2–C5": 1.44, "C5–C6": 1.51, "Ru1–C10": 2.2, "C5–C10": 1.43, "Ru1–C12": 2.16, "C10–C12": 1.43, "Ru1–C13": 2.13, "C12–C13": 1.44, "C12–C16": 1.51, "Ru1–C20": 2.45, "C20–H21": 1.14, "Ru1–C23": 2.4, "C20–C23": 1.49, "C23–C24": 1.52, "Ru1–C28": 2.23, "C23–C28": 1.45, "Ru1–C30": 2.42, "C28–C30": 1.45, "Ru1–C31": 2.47, "C30–C31": 1.49, "C30–C34": 1.52}, "bader_charge_e": -0.19, "bader_charges_e": {"Ru1": 0.7, "C2": -0.11, "C5": -0.07, "C6": 0.03, "C10": -0.1, "C12": -0.07, "C13": -0.11, "C16": 0.03, "C20": -0.3, "C23": -0.12, "C24": 0.03, "C28": -0.13, "C30": -0.12, "C31": -0.3, "C34": 0.03}, "work_function_eV": {"clean": 5.2, "with_it": 4.0}, "d_band_centre_of_the_bonded_atoms_when_clean_eV": -1.38, "largest_move_of_a_slab_atom_Å": 0.12, "wavenumbers_cm-1": "34 38 43 67 77 109 112 139 152 163 179 188 197 207 217 225 229 243 248 300 306 334 353 362 376 392 418 419 424 430 439 446 448 520 541 567 593 681 720 771 795 808 808 841 845 849 880 901 910 921 955 965 971 978 984 990 1000 1000 1010 1012 1014 1033 1047 1099 1176 1185 1265 1267 1293 1315 1344 1345 1349 1357 1358 1362 1364 1400 1402 1410 1420 1427 1429 1431 1433 1438 1443 1472 1474 2486 2537 2913 2915 2921 2924 2976 2979 2981 2981 2985 2986 3012 3014 3017 3019 3024 3027 3035 3036 3088 3099", "poses_and_their_eV_above_it_on_the_structures_mesh": [["C to 2 Ru (×2); C to 1 Ru (×2)", 0.0], ["C to 1 Ru (×5); H to 1 Ru", 0.54], ["C to 1 Ru (×5); H to 1 Ru", 0.57], ["C to 3 Ru; C to 1 Ru (×4); H to 1 Ru", 0.69], ["C to 2 Ru; C to 1 Ru (×2)", 0.7]], "structure_Å": "Ru1 0.00 0.00 3.62; C2 0.88 1.03 5.27; H3 0.37 0.81 6.21; H4 1.12 2.09 5.15; C5 1.86 0.13 4.72; C6 3.16 0.64 4.18; H7 3.11 1.71 3.94; H8 3.95 0.52 4.94; H9 3.49 0.10 3.27; C10 1.56 -1.26 4.53; H11 2.31 -1.84 3.97; C12 0.28 -1.87 4.66; C13 -0.84 -1.15 5.21; H14 -0.77 -0.64 6.17; H15 -1.81 -1.62 5.04; C16 0.10 -3.25 4.07; H17 0.72 -3.40 3.17; H18 0.39 -4.01 4.81; H19 -0.95 -3.44 3.80; C20 -1.22 -1.09 1.80; H21 -0.08 -1.10 1.86; H22 -1.62 -2.07 2.08; C23 -2.05 0.01 2.36; C24 -3.37 -0.38 3.01; H25 -3.69 -1.39 2.71; H26 -4.16 0.32 2.70; H27 -3.29 -0.35 4.11; C28 -1.56 1.31 2.73; H29 -2.30 1.93 3.26; C30 -0.36 2.03 2.36; C31 0.87 1.43 1.80; H32 1.09 0.31 1.87; H33 1.76 2.00 2.08; C34 -0.23 3.40 3.02; H35 0.71 3.90 2.71; H36 -0.24 3.32 4.12; H37 -1.06 4.05 2.71; Ru(s) -0.12 -1.66 -0.26; Ru(s) -2.17 0.01 0.11; Ru(s) -0.39 2.15 0.12; Ru(s) 1.63 0.44 -0.26"}, "run_times": ["a search for a fragment's poses with the learned potential PET-MAD (133 atoms): 1,386 s on 16 vCPUs (Intel Xeon).", "relaxations with a learned potential, and not DFT (133 atoms): 38 s on one shared H100.", "rev-vdW-DF2 relaxation of a slab, 6 runs (96 to 133 atoms): 107 to 3,075 s each on 16 vCPUs (AMD EPYC, Intel Xeon).", "rev-vdW-DF2 single point on a slab, with a search for lower electronic states, 3 runs (96 to 133 atoms): 41 to 1,255 s each on 16 vCPUs (AMD EPYC, Intel Xeon).", "r²SCAN+rVV10 single point on a slab, with a search for lower electronic states, 2 runs (96 to 133 atoms): 284 to 589 s each on 16 vCPUs (AMD EPYC, Intel Xeon).", "optB88-vdW single point on a slab, with a search for lower electronic states, 2 runs (96 to 133 atoms): 58 to 107 s each on 16 vCPUs (AMD EPYC, Intel Xeon).", "RPBE single point on a slab, with a search for lower electronic states, 2 runs (96 to 133 atoms): 48 to 83 s each on 16 vCPUs (AMD EPYC).", "rev-vdW-DF2 force constants of an adsorbate by finite differences in the DFT code, 7 runs (133 atoms): 1,362 to 3,583 s each on 16 vCPUs (AMD EPYC, Intel Xeon)."]}